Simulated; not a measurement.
{"formula": "HoPt2", "space_group": "Fd-3m", "property": "relaxed structure and ground state", "method": {"name": "BEEF-vdW", "program": "VASP 6.6.1", "in_general": "The crystal is relaxed with density functional theory in VASP, a plane-wave PAW code, using BEEF-vdW, a nonlocal van der Waals functional that was trained on molecules, solids and surfaces, with spin. DFT starts from a learned potential's guess (PET-MAD or PET-OMat) where that lies near the starting structure, and from the starting structure too where the guess goes far. A few collinear magnetic orders are tried wherever a moment survives, and the relaxation keeps the starting symmetry unless such an order lowers it. All this is at 0 K, for perfectly ordered crystals, without zero-point energy, spin–orbit coupling or a Hubbard U. VASP gives the energies, forces and stresses, and our own optimiser moves the atoms and the cell, with the stress corrected for the finite cutoff.", "caveats": ["Holding 4f in the core can leave false steps in formation energy against La and Lu, which keep it in the valence. We haven't measured them in BEEF-vdW. A frozen 4f shell overstates the lanthanides' contraction. In our r²SCAN tests against measured cells, insulators' volumes were typically 2% too large with Pr or Nd and 1 to 2% too small with Dy to Tm, against 0.5% too large with Y, La or Lu.", "Our PAW files hold the 4f electrons of Ho in the core, as those of a trivalent ion, so its 4f moments and levels are left out unless a method treats that shell by name."]}, "notes": ["Ho is calculated as trivalent, with its 4f electrons held in the core, so their moment and levels are left out.", "Holding 4f in the core can leave false steps in formation energy against La and Lu, which keep it in the valence. We haven't measured them in BEEF-vdW. A frozen 4f shell overstates the lanthanides' contraction. In our r²SCAN tests against measured cells, insulators' volumes were typically 2% too large with Pr or Nd and 1 to 2% too small with Dy to Tm, against 0.5% too large with Y, La or Lu."], "values": {"volume_Å3_per_atom": 19.08, "density_g_per_cm3": 16.11, "formation_energy_eV_per_atom": -1.077, "band_gap_eV": 0.0, "magnetic_order_without_4f_moments": "none"}, "structure": {"origin_choice": 2, "cell": {"a": 7.707}, "sites": [["Ho", "8a", 0.125, 0.125, 0.125], ["Pt", "16d", 0.5, 0.5, 0.5]], "relaxed_in": "BEEF-vdW", "starting_structure": "a measured one from the Crystallography Open Database", "before_relaxation": {"space_group": "Fd-3m", "origin_choice": 2, "cell": {"a": 7.586}, "sites": [["Ho", "8a", 0.125, 0.125, 0.125], ["Pt", "16d", 0.5, 0.5, 0.5]]}}, "measured": ["Measured at an unlisted temperature: a = 7.586 Å (Transactions of the Metallurgical Society of AIME 236, 1509, 1966; COD 1537883). The relaxed volume is 4.9% larger."], "notes_on_the_results": {"notes": ["Relaxed HoPt₂: space group Fd-3m, 6 atoms in the primitive cell, 19.08 Å³ per atom, 16.11 g/cm³", "Neighbours: Ho has 12 Pt at 3.20 Å and 4 Ho at 3.34 Å. Pt has 6 Pt at 2.72 Å and 6 Ho at 3.20 Å [icosahedron].", "Formation energy: −1.077 eV per atom, from hcp Ho (space group P6_3/mmc) and fcc Pt (space group Fm-3m, ferromagnetic in BEEF-vdW, unlike the real metal).", "Magnetism: no moments. No lower state came from starting with parallel spins. Ho's 4f moment is left out, since its 4f electrons are held in the core.", "Band gap (BEEF-vdW): none, so it is a metal. The density of states at the Fermi level, averaged over about 0.1 eV, is 0.59 per eV per atom."]}, "run_times": {"this_calculation": ["The learned potential PET-OMat, first guess at the structure, which DFT may not use (6 atoms): 7 s on 4 vCPUs (AMD EPYC).", "VASP, BEEF-vdW single point, 4 runs (6 atoms): from 20 s (6×6×6 k-mesh, light settings) to 41 s (6×6×6 k-mesh, spin-polarised, light settings) on 16 vCPUs, summing to 2.2 min.", "The learned potential PET-OMat, finite-difference Hessian to precondition DFT's relaxation (6 atoms): 9 s on 4 vCPUs (AMD EPYC).", "VASP, BEEF-vdW relaxation (6 atoms, 6×6×6 k-mesh, 3 steps): 71 s on 16 vCPUs (AMD EPYC).", "VASP, BEEF-vdW single point with band energies (6 atoms, 7×7×7 k-mesh, bands at 45 k-points): 52 s on 16 vCPUs (AMD EPYC).", "Together these used 69 vCPU-minutes."]}}